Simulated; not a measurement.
{"formula": "Tl4AtCl3", "space_group": "Cmmm", "property": "refractive index and optical absorption", "method": {"name": "r²SCAN+rVV10 by independent particles, moved to HSE06's gap, without excitons, local fields, phonons or spin–orbit coupling", "program": "dft", "known_error": "In our tests on 54 crystals with direct gaps over 1.2 eV, it missed the refractive index measured below the gap by 3% on average, while Abbe numbers were about a quarter too high, and absorption near the edge was often only half the measured."}, "notes": ["If p, d or f levels of Tl and At form a band edge, spin–orbit coupling mixes them, which can brighten a weak or forbidden transition, though not one that parity forbids, and can shrink the spread between polarisations.", "The onsets share the error of HSE06's gap. In our tests on ten halides of Tl or Pb, HSE06 without spin–orbit coupling missed the measured gap by 0.3 eV on average, either way.", "In our tests on five halides of Tl or Pb, HSE06's gap with the coupling was 0.4 to 1.0 eV narrower than the measured one.", "The remaining notes are on the crystal's structure and ground state.", "Nearly all the compounds of At from which the hull is built are copies of like elements' compounds, so a missing competing phase is likelier than usual.", "Spin–orbit coupling, left out unless a result names it, is strong in At. In our r²SCAN tests it raised four astatides' formation energies by 0.2 eV per At atom, lowered KAtF₄'s by as much, and narrowed the astatides' gaps by up to 0.9 eV.", "Without spin–orbit coupling, the gap in r²SCAN+rVV10 of a halide of Tl or Pb is typically about 10% too narrow.", "With spin–orbit coupling a gap in r²SCAN+rVV10 is usually too narrow, so it needn't be nearer the real one than the gap without."], "caution": "Some of these results are doubtful; see the notes after them.", "structure": {"cell": {"a": 9.128, "b": 13.111, "c": 4.695}, "sites": [["Tl", "4g", 0.2251, 0, 0], ["Tl", "4j", 0, 0.2385, 0.5], ["At", "2c", 0.5, 0, 0.5], ["Cl", "2d", 0, 0, 0.5], ["Cl", "4e", 0.25, 0.25, 0]], "relaxed_in": "r²SCAN+rVV10", "starting_structure": "a guess, made by putting other elements into another crystal's structure, with its cell estimated from like compounds, by learned potentials and a fit to DFT's volumes"}, "values": {"refractive_index_at_long_wavelengths": 2.25, "electronic_permittivity": 5.05, "refractive_index_at_589_nm": 2.4, "refractive_index_at_589_nm_by_polarisation": {"along a": 2.41, "along b": 2.39, "along c": 2.4}, "birefringence_at_long_wavelengths": 0.011, "birefringence_at_589_nm": 0.026, "abbe_number": null, "onset_of_direct_absorption_at_1_per_μm_eV": 2.69, "onset_above_band_gap_eV": 0.3, "onset_of_direct_absorption_at_10_per_μm_eV": 3.58, "direct_absorption_at_589_nm_per_μm": 0, "efficiency_of_an_ideal_solar_cell_0.5_μm_thick_by_direct_absorption_percent": 8.5}, "ground_state": {"method": "r²SCAN+rVV10", "program": "dft", "energy_above_hull_meV_per_atom": 56, "magnetic_order": "none"}, "notes_on_the_results": {"notes": ["Every transition is moved up by 0.43 eV, which makes the least direct gap 2.40 eV, as in HSE06. That is also its band gap.", "The transition across r²SCAN+rVV10's least direct gap, at Γ, is weak: its Kane energy 2|p|²/m is 0.08 eV, as a mean over polarisations (0.00 along a, 0.23 along b and 0.00 along c). The first transition at that point whose mean Kane energy is 1 eV or more lies 0.15 eV higher.", "Some polarisation reaches 1 per μm at 2.59 eV, and at 2.86 eV all of them do, a spread of 0.28 eV. By axis, it is first reached at 2.59 eV along a, 2.86 eV along b and 2.79 eV along c.", "Up to 9 eV, the mean ε₂, smoothed by 0.1 eV, has a peak of 9.3 at 5.3 eV.", "The mean index rises by 0.1649 from 656 to 486 nm, for an Abbe number of 8.5, which doesn't count, since the crystal absorbs at or near those wavelengths.", "Sunlight (AM1.5G) offers 7.5 mA/cm² above the band gap of 2.40 eV, of which a film 500 nm thick on a mirror, with no reflection at its front, absorbs 4.4. With only the radiative loss of a perfect absorber with that gap, a film's efficiency would be 8.5%.", "Spin–orbit coupling, which is left out, narrows the least direct gap by 0.57 eV, and may move the onsets by as much. The absorption at 589 nm could then be much stronger. A solar cell's efficiency could be far from this one."]}, "run_times": {"this_property": ["HSE06 single point with band energies (8 atoms, 45 k-points, bands at 3 k-points): 32 s on 16 vCPUs (Intel Xeon).", "r²SCAN+rVV10 single point with independent-particle optics, 2 runs (8 atoms, 54 k-points): 48 s (1 k-point for the optics, 17 empty bands) and 3.5 min (49 empty bands, k·p interpolation between the k-points) on 4 vCPUs (Intel Xeon).", "Together these used 26 vCPU-minutes."]}}